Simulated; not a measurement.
{"step": "CH3CH2O* → CH3CHO* + H*", "face": "Pt(111)", "about": "Part of a network of reactions for the thermal atomic layer deposition of Pt on itself. The slab was cut from the crystal at rev-vdW-DF2's lattice (a = 3.954 Å), and is 6.8 Å thick, with its lowest 50% of atoms held. In rev-vdW-DF2's tests of this slab with Cl, CO and an adatom, a finer k-mesh than the energies' moved an energy of adsorption by up to 0.02 eV (1.5%), a wider cell (where the site was the same) by 0.03 eV (1.7%), and more held layers by 0.04 eV (2.7%), where the percentages are of those energies' mean size.", "method": "Plane-wave PAW DFT in our DFT code. rev-vdW-DF2 made the structures and vibrations, from starts that learned potentials proposed, and r²SCAN+rVV10, optB88-vdW and RPBE are single points on those structures. optB88-vdW is close kin to rev-vdW-DF2, so their agreement shows little, and RPBE has no dispersion, so it binds large fragments too weakly. A star marks what is adsorbed. Each fragment is alone in its cell on a clean face, where a film that grows is crowded and rough. Energies are electronic, with no zero-point energy unless they say so. The slab is Pt76, with its lowest 38 atoms held, in a cell of 1.29 nm² by 25 Å, with a dipole correction. Its k-mesh is 2×2 shifted for structures and 3×3 shifted for energies, which are extrapolated from a Gaussian smearing of 0.2 eV. Each energy had a search for lower electronic states. rev-vdW-DF2's also tested for a magnet, and the other methods have spin only where it found one. Wavenumbers are with the slab held still, so by the reduced mass the stretch of a bond to one of its atoms is too low, by up to about half where that atom is much the lighter. Reactants and products are each at their lowest found, and apart, from runs that aren't among those timed here. Atoms count as bonded within 1.22 times the sum of their covalent radii plus 0.1 Å, and hollows of different stacking aren't told apart.", "search": "The learned potential PET-MAD began 18 scans and 40 guesses with the bonds half made, and refined the lowest, which it also tried at 24 other places. Another learned potential climbed from 32 copies of the lowest tops. DFT tried 2 of the lowest paths, and a lower one may exist. Moves between sites and conformers are taken to be faster than the step. One calculator jumped between all these structures, which is the likely cause of any warning on its trajectory's energy.", "known_errors": ["Against 15 barriers of small molecules on Ru, Rh, Ir and NiAl, derived from measurements (three are those of functionals that match molecular beams, one of them RPBE), the mean absolute error was 0.41 eV (46% of the mean size) in rev-vdW-DF2, 0.50 (55%) in r²SCAN+rVV10, 0.35 (39%) in optB88-vdW and 0.16 (18%) in RPBE. On average rev-vdW-DF2 put the 7 from the gas 0.56 eV (77%) too low, the 5 splittings on the surface 0.29 eV (31%) too low and the 3 recombinations 0.28 eV (22%) too high. In rev-vdW-DF2, 29 differences between them of over 0.2 eV (0.87 on average) were 58% off, and 86% had the right sign. So rev-vdW-DF2 missed our pass mark (0.2 eV and 25%, with differences under 50% off and 85% right in sign). RPBE met it. Trends between faces are barely tested. No measured case had a halogen, a precursor or a large ligand, or was on Mo or a silicide.", "A random 162 steps were searched again on PET-MAD alone, about three times as hard and from another seed. In rev-vdW-DF2 its top was over 0.1 eV lower (about 14% of a typical barrier) in 24, and that much higher in 11. Only 10 of the lower ones were converged saddles that lead to the products, and those were at most 0.5 eV lower.", "As a test of the program alone, VASP made r²SCAN+rVV10 single points on the same structures for 1099 steps of smaller fragments without spin. Its barriers differed from our DFT code's by a mean 0.004 eV (0.6% of their mean size), and by at most 0.03."], "outcome": "The top is a saddle that was converged on DFT's forces, with a negative curvature along its mode. DFT relaxations from its two sides gave the structures before and after it. Those could stop at 0.05 eV/Å, so either may be a shelf and no true minimum.", "top_above_the_reactants_eV": {"rev-vdW-DF2": 0.18, "r²SCAN+rVV10": 0.3, "optB88-vdW": 0.2, "RPBE": -0.03, "range": "0.33 eV, 186% of their mean size (0.12 eV without RPBE)"}, "reaction_energy_eV": {"rev-vdW-DF2": -0.4, "r²SCAN+rVV10": -0.46, "optB88-vdW": -0.3, "RPBE": -0.28, "range": "0.18 eV, 50% of their mean size (0.16 eV without RPBE)", "signs": "agree"}, "rates": {"about": "By transition-state theory, at kT/h over the highest in free energy of the top and the two sides, with no tunnelling, diffusion or count of equivalent paths. Where two fragments meet, a constant is per site, and is to be multiplied by both coverages. The adsorbate's atoms vibrate harmonically on a rigid slab, with imaginary modes and those under 50 cm⁻¹ raised to that, which understates the entropy of what is loosely bound.", "°C": [200, 300, 400], "forward": {"rev-vdW-DF2_zero_point_change_to_the_top_eV": -0.17, "rev-vdW-DF2_prefactor_over_the_top_at_300_°C_per_s": "5.4e+12", "log10_rate_constant_per_s": {"rev-vdW-DF2": [12.6, 12.7, 12.8], "r²SCAN+rVV10": [11.4, 11.7, 11.9], "optB88-vdW": [12.4, 12.5, 12.6], "RPBE": [13.0, 13.1, 13.1], "range": [1.6, 1.4, 1.2], "range_without_RPBE": [1.2, 1.0, 0.9]}}, "backward": {"rev-vdW-DF2_zero_point_change_to_the_top_eV": 0.02, "rev-vdW-DF2_prefactor_over_the_top_at_300_°C_per_s": "2.9e+13", "log10_rate_constant_per_s": {"rev-vdW-DF2": [7.1, 8.3, 9.1], "r²SCAN+rVV10": [5.2, 6.7, 7.8], "optB88-vdW": [7.9, 8.9, 9.6], "RPBE": [8.7, 9.6, 10.3], "range": [3.5, 2.9, 2.5], "range_without_RPBE": [2.7, 2.2, 1.8]}}}, "in_rev-vdW-DF2": {"apart": {"CH3CH2O*": "O to 3 Pt", "CH3CHO*": "C to 1 Pt; O to 2 Pt", "H*": "H to 3 Pt"}, "along_the_path": {"before": {"eV_against_the_top_on_the_structures_mesh": -0.03, "parting_C5–H6_Å": 1.2, "bonded": "H to 1 Pt; O to 1 Pt"}, "top": {"eV_against_the_top_on_the_structures_mesh": 0.0, "parting_C5–H6_Å": 1.42, "bonded": "H to 1 Pt; O to 1 Pt"}, "after": {"eV_against_the_top_on_the_structures_mesh": -0.49, "parting_C5–H6_Å": 3.15, "bonded": "H to 1 Pt; O to 1 Pt"}}, "at_the_top": {"bonds_to_the_slab_Å": {"H6–Pt(s)": [1.7], "O8–Pt(s)": [2.06]}, "own_bonds_Å": {"C1–H2": 1.1, "C1–H3": 1.1, "C1–H4": 1.1, "C1–C5": 1.51, "C5–H7": 1.11, "C5–O8": 1.31}, "bader_charge_e": -0.11, "bader_charges_e": {"C1": 0.03, "H2": 0.04, "H3": 0.04, "H4": 0.03, "C5": 0.69, "H6": -0.01, "H7": 0.05, "O8": -0.98}, "work_function_eV": {"clean": 5.95, "with_it": 5.31}, "d_band_centre_of_the_bonded_atoms_when_clean_eV": -2.18, "largest_move_of_a_slab_atom_Å": 0.08, "wavenumbers_cm-1": "567i 60 105 150 180 221 281 323 549 771 903 955 1070 1111 1226 1327 1342 1418 1421 1548 2843 2944 3015 3048", "structure_Å": "C1 0.00 0.00 3.87; H2 0.75 -0.01 4.68; H3 -0.46 -0.99 3.81; H4 -0.76 0.76 4.11; C5 0.70 0.34 2.58; H6 -0.43 0.45 1.72; H7 1.02 1.40 2.45; O8 1.49 -0.58 2.10; Pt(s) -0.71 0.62 0.06; Pt(s) 1.91 -0.50 0.08"}}, "notes": ["In RPBE the top lies below the reactants or the products, so the barrier is only the rise to the higher of those."], "run_times": ["a search for a fragment's poses with the learned potential PET-MAD (84 atoms): 516 s on 16 vCPUs (AMD EPYC).", "a search for a step's saddles with the learned potential PET-MAD (84 atoms): 1,430 s on 16 vCPUs (AMD EPYC).", "rev-vdW-DF2 search for a saddle and its ends in our DFT code, with the learned potential PET-MAD choosing the steps (84 atoms): 839 s on 16 vCPUs (AMD EPYC).", "rev-vdW-DF2 relaxation of a slab in our DFT code (76 atoms): 85 s on 16 vCPUs (Intel Xeon).", "rev-vdW-DF2 single point on a slab in our DFT code, with a search for lower electronic states, 3 runs (76 to 84 atoms): 26 to 588 s each on 16 vCPUs (AMD EPYC).", "r²SCAN+rVV10 single point on a slab in our DFT code, with a search for lower electronic states, 2 runs (76 to 84 atoms): 201 to 300 s each on 16 vCPUs (AMD EPYC).", "optB88-vdW single point on a slab in our DFT code, with a search for lower electronic states, 2 runs (76 to 84 atoms): 106 to 190 s each on 16 vCPUs (AMD EPYC, Intel Xeon).", "RPBE single point on a slab in our DFT code, with a search for lower electronic states, 2 runs (76 to 84 atoms): 78 to 88 s each on 16 vCPUs (AMD EPYC, Intel Xeon).", "searches for saddles and their ends with a learned potential, and not DFT (84 atoms): 16 s on one shared H100.", "rev-vdW-DF2 force constants of an adsorbate by finite differences in our DFT code, 2 runs (84 atoms): 729 to 1,211 s each on 16 vCPUs (AMD EPYC, Intel Xeon)."]}